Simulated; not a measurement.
{"formula": "MnSbO", "space_group": "P4/nmm", "property": "magnetic moments under pressure", "method": {"name": "r²SCAN+rVV10, from cells of slightly less and more volume with the shape and atoms relaxed, at 0 K", "program": "dft", "known_error": "In our tests of r²SCAN on three strongly magnetic metals, the net moment's fall with pressure was within 12% of the measured one in two of them, but three times too small in YFe₂, and in 29 crystals whose d ln m/d ln V was 1 or more, another meta-GGA found no magnetic order in half, and typically differed by a factor of two in the rest."}, "notes": ["The values leave out spin–orbit coupling.", "The remaining notes are on the crystal's structure and ground state.", "Without a U, r²SCAN+rVV10 can turn an insulating oxide or halide with moments into a metal.", "r²SCAN+rVV10 can give a metal moments that are too large, or that the real one lacks, and can choose the wrong order.", "r²SCAN's large moments on Mn made several metals' volumes over 5% too large in our tests."], "caution": "Some of these results are doubtful; see the notes after them.", "values": {"log_moment_slope_with_log_volume": 0.21, "hydrostatic_bulk_modulus_GPa": 47.5}, "structure": {"origin_choice": 2, "cell": {"a": 3.969, "c": 7.384}, "sites": [["Mn", "2c", 0.25, 0.25, 0.0497], ["Sb", "2c", 0.25, 0.25, 0.4343], ["O", "2a", 0.75, 0.25, 0]], "relaxed_in": "r²SCAN+rVV10", "starting_structure": "a calculated one, made by putting other elements into a structure from the Materials Project or the Crystallography Open Database and relaxing it with the learned potential PET-OMat"}, "ground_state": {"method": "r²SCAN+rVV10", "program": "dft", "energy_above_hull_meV_per_atom": 142, "magnetic_order": "antiferromagnetic"}, "notes_on_the_results": {"notes": ["With 2% less and more volume (steps of 0.02 in ln V), and the shape and atoms relaxed, in the same magnetic order, the pressure changes by +0.94 and −0.96 GPa, which is a bulk modulus of 47.5 GPa. Each 1% of volume changes a by 0.01% and c by 0.97%.", "The integral of the spin density's size, which is 1.50 μB per atom, changes by −0.41% when squeezed and by +0.44% when stretched, so d ln m/d ln V is 0.21.", "Its elastic constants give a hydrostatic bulk modulus of 44.2 GPa instead, so the modulus and any slopes are rough.", "The remaining notes are on the crystal's structure and ground state.", "The crystal's relaxation moved far from the starting structure.", "The crystal's relaxation began in space group Pmn2_1 with 6 atoms in the primitive cell, and ended within 0.03 Å of the higher symmetry of space group P4/nmm.", "The crystal's strongest bonds, judged by their lengths, formed layers before its relaxation, and now form a three-dimensional network."]}, "run_times": {"this_property": ["r²SCAN+rVV10 relaxation in a fixed cell, 8 runs (12 atoms, 420 k-points, spin-polarised): from 26 s (1 step) to 71 s (4 steps) on 16 vCPUs (AMD EPYC), summing to 6.7 min."]}}